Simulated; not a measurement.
{"formula": "CsAg2ZrCl8", "space_group": "P-1", "property": "relaxed structure and formation energy", "method": {"name": "r²SCAN+rVV10", "program": "dft"}, "notes": ["DFT took every step of the relaxation. No distortion of lower symmetry was looked for, except any that an order of spins or orbitals brings, so the crystal may be unstable against one.", "The hull is built from a list of measured and predicted phases of these elements, in the same method. Most of those were relaxed by a learned potential and then loosely by DFT, which in a few left the potential's cell as it was.", "In our tests the cohesive energies of 22 transition metals missed by 0.4 eV per atom on average, and a compound carries its elements' errors in proportion.", "The states at the Fermi level are averaged over about 0.1 eV.", "A label such as Cl1 counts that element's sites, in the structure's order.", "Our list of phases has no other structure of this formula, so none was compared."], "caution": "Some of these results are doubtful; see the notes after them.", "values": {"formation_energy_eV_per_atom": -1.532, "energy_above_hull_meV_per_atom": 85, "cohesive_energy_eV_per_atom": 3.5, "band_gap_eV": 0.0, "states_at_fermi_level_per_eV_per_atom": 0.26, "unenhanced_sommerfeld_coefficient_mJ_per_K2_per_mol_of_atoms": 0.6, "density_g_per_cm3": 3.7, "volume_Å3_per_atom": 27.04, "magnetic_order": "none", "dimensions_of_bonding": 3, "is_polar": false, "nearest_neighbours_Å": {"Zr–Cl": 2.44, "Ag–Cl": 2.45, "Cs–Cl": 3.39}, "neighbours": {"Cs": "12 Cl at 3.39 to 4.17 Å", "Ag": "5 Cl (3 at 2.45 to 2.55 and 2 at 2.96 to 2.98 Å)", "Zr": "6 Cl (2 at 2.44, 2 at 2.49 and 2 at 2.50 Å) [ZrCl₆ octahedron]", "Cl1": "1 Zr at 2.44 Å, 1 Ag at 2.96 Å (Zr–Cl–Ag 163°) and 1 Cs at 3.39 Å", "Cl2": "2 Ag at 2.45 and 2.55 Å (94° apart) and 2 Cs at 3.47 and 3.68 Å", "Cl3": "1 Zr at 2.49 Å, 1 Ag at 2.51 Å (Zr–Cl–Ag 109°) and 1 Cs at 4.17 Å", "Cl4": "1 Zr at 2.50 Å, 1 Ag at 2.98 Å (Zr–Cl–Ag 112°) and 2 Cs at 3.51 and 3.90 Å"}, "shortest_distances_of_other_pairs_Å": {"Ag–Ag": 3.67}, "lowest_mixture_of_other_formulas": [{"formula": "Cs2ZrCl6", "space_group": "Fm-3m", "share_of_atoms": 0.375, "formation_energy_eV_per_atom": -2.402, "structure_is_from": "the Materials Project"}, {"formula": "Ag3Cl5", "space_group": "C2/m", "share_of_atoms": 0.222, "formation_energy_eV_per_atom": -0.621, "structure_is_by_analogy": true}, {"formula": "ZrCl4", "space_group": "P2/c", "share_of_atoms": 0.208, "formation_energy_eV_per_atom": -2.161, "structure_is_from": "the Materials Project"}, {"formula": "Ag3Cl4", "space_group": "P-1", "share_of_atoms": 0.194, "formation_energy_eV_per_atom": -0.66, "structure_is_by_analogy": true}], "energy_above_that_mixture_meV_per_atom": 85, "lower_form_from_a_second_start": {"space_group": "P-1", "cell": {"a": 6.6, "b": 6.395, "c": 8.153, "alpha": 96.84, "beta": 98.18, "gamma": 86.03}, "sites": [["Cs", "1a", 0, 0, 0], ["Ag", "2i", 0.5137, 0.4515, 0.7954], ["Zr", "1f", 0.5, 0, 0.5], ["Cl", "2i", 0.198, 0.8055, 0.3717], ["Cl", "2i", 0.2199, 0.4817, -0.0331], ["Cl", "2i", 0.2813, 0.3311, 0.5311], ["Cl", "2i", 0.4489, 0.9154, 0.7799]]}}, "structure": {"cell": {"a": 6.285, "b": 6.493, "c": 8.531, "alpha": 94.04, "beta": 107.59, "gamma": 99.56}, "sites": [["Cs", "1a", 0, 0, 0], ["Ag", "2i", 0.3433, 0.4513, 0.7773], ["Zr", "1f", 0.5, 0, 0.5], ["Cl", "2i", 0.1419, 0.7609, 0.3466], ["Cl", "2i", 0.2515, 0.5261, 0.032], ["Cl", "2i", 0.2902, 0.2946, 0.4871], ["Cl", "2i", 0.4237, 0.9129, 0.7608]], "relaxed_in": "r²SCAN+rVV10", "before_relaxation": {"source": "a calculated one from the Alexandria database", "space_group": "P-1", "cell": {"a": 6.698, "b": 6.841, "c": 8.801, "alpha": 94.05, "beta": 104.72, "gamma": 94.16}, "sites": [["Cs", "1a", 0, 0, 0], ["Ag", "2i", 0.4117, 0.494, 0.8019], ["Zr", "1f", 0.5, 0, 0.5], ["Cl", "2i", 0.1633, 0.8261, 0.3662], ["Cl", "2i", 0.2297, 0.5176, 0.0131], ["Cl", "2i", 0.3249, 0.3084, 0.5361], ["Cl", "2i", 0.4577, 0.8944, 0.7608]]}}, "notes_on_the_results": {"notes": ["The crystal's relaxation moved far from the starting structure.", "Through its 5 Cl, Ag shares an edge with 1 Ag, and corners with 3 Zr. Through its 6 Cl, Zr shares corners with 6 Ag. That count leaves out Cs.", "Started from a learned potential's guess instead, DFT relaxes the crystal into another form, with space group P-1 and 28.15 Å³ per atom, which is 27 meV per atom lower, and which the energy above the hull doesn't count. That form is antiferromagnetic, with moments of up to 0.13 μB within atomic spheres.", "Neighbours in that form: Cs has 10 Cl at 3.46 to 3.86 Å. Ag has 5 Cl at 2.44 to 2.98 Å [1 more Cl at 3.47 Å]. Zr has 6 Cl (2 at 2.46, 2 at 2.48 and 2 at 2.49 Å) [ZrCl₆ octahedron]. Cl1 has 1 Zr at 2.46 Å, 1 Ag at 2.82 Å (Zr–Cl–Ag 84°) and 1 Cs at 3.46 Å. Cl2 has 2 Ag at 2.44 and 2.53 Å (85° apart) and 2 Cs at 3.52 and 3.55 Å. Cl3 has 1 Zr at 2.49 Å and 1 Ag at 2.53 Å (Zr–Cl–Ag 89°). Cl4 has 1 Zr at 2.48 Å, 1 Ag at 2.98 Å (Zr–Cl–Ag 110°) and 2 Cs at 3.65 and 3.86 Å. The shortest Ag–Ag distance is 3.35 Å and Ag–Zr 3.53 Å.", "The other values and the later notes are of the crystal, and not of that form.", "The formation energy is relative to bcc Cs, fcc Ag, ω-Zr (lower in r²SCAN+rVV10 than its usual form) and Cl₂ molecules.", "No lower state came from starting with parallel or opposed spins.", "Its Fermi level lies about 0.3 eV below a gap of about 2.6 eV, with 1 hole between them for every 12 atoms.", "By the formula's charges, there are holes on its Ag or its anions, which r²SCAN+rVV10 may spread too far. So the real crystal may have moments or a gap, as most other salts with such holes do in our calculations."], "on_the_method": {"known_error": "On compounds with a large volume per atom in our tests, it missed measured formation enthalpies by 0.06 eV per atom and volumes by 1.7% on average. Its competing phases and elements may have used any of our builds. Put on one zero, their energies agreed within 0.13 meV per atom in nine of ten, but about one magnetic run in fifty ended in another state."}}, "run_times": {"relaxation_and_ground_state": ["The learned potential PET-MAD, first guess at the structure, which DFT may not use (12 atoms): 11 s on 4 vCPUs (Intel Xeon).", "r²SCAN+rVV10 single point, 38 runs: from 6 s (12 atoms, 64 k-points, light settings) to 91 s (24 atoms, 144 k-points, spin-polarised) on 16 vCPUs, summing to 16 min.", "r²SCAN+rVV10 relaxation, 5 runs: from 10 s (12 atoms, 60 k-points, 2 steps) to 2.6 min (24 atoms, 72 k-points, spin-polarised, 8 steps) on 16 vCPUs (Intel Xeon), summing to 6.6 min.", "r²SCAN+rVV10 single point with band energies (12 atoms, 144 k-points, bands at 413 k-points): 57 s on 16 vCPUs (Intel Xeon).", "Together these used 6.2 vCPU-hours."]}}